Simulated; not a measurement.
{"material": "amorphous SiO₂/largely crystalline HfO₂ with an oxide layer of 75% V and 25% Ge", "family": "dipole layers between amorphous silica and largely crystalline hafnia", "design": {"dopant": "Ge", "codopant": "V", "share": 75}, "added_cations_1e14_per_cm2": {"Ge": 1.81, "V": 5.44}, "method": "Learned potentials made this structure. NEP89 quenched the two films, and PET-MAD relaxed them, and then, with every mass set to 25 u, melted the middle of the stack at 5000 K, held it at 3200 K for 4.5 ps, cooled it to 1400 K in 9 ps and then to 100 K, and relaxed it. r²SCAN at 500 eV (PAW, Γ point, dipole correction) then relaxed it for up to 12 steps, towards 0.12 eV/Å. Atoms tagged 0 stayed where the potentials put them, and those tagged 2 moved as one body. The undoped stacks' and crystalline oxides' values were calculated beforehand in the DFT code, with the same PAW files. A threshold shift is the vacuum step of a blank, which is the same stack with a layer of HfO₂, less this stack's.", "check_against_measurements": "This method missed its check: for six elements, differences between mean shifts were 0.32 V off, where 0.25 was allowed and predicting no change gives 0.44. That supports a large change's direction, and not its size. The other quantities are unchecked. No measured shift was compared for Ge. No measured shift was compared for V.", "limits": "There is no silicon channel, gate metal or fixed charge, and the layer was put at the interface by hand. The potentials have no explicit long-range electrostatics. PET-MAD's energies favour large dipoles more than r²SCAN's do, so it probably exaggerates differences between layers. The slab's free faces can set its gap. The melt's height is fixed by an assumed volume for each oxide, which the added thickness mostly repeats.", "note": "This is one small glass. Its step scatters from glass to glass by 0.6 to 1.2 V, depending on the layer, so only the mean of many is a prediction. A state's shares are as the DFT code divides it among the atoms, and another division would give other shares.", "zero_of_the_shifts": "The blank only adds HfO₂ to HfO₂, which should shift nothing, yet its vacuum step lies 0.26 ± 0.05 V from that of the stack with no layer, for an unknown cause. So the zero of these shifts is unsure by about that much, and those from the blank were mostly more negative than the measured ones.", "threshold_shift_of_all_cells_V": {"mean": -0.283, "standard_error": 0.065, "cells": 126, "mean_from_the_stack_with_no_layer": -0.012}, "r2SCAN": {"vacuum_step_hafnia_less_silica_eV": -0.993, "slab_gap_eV": 1.682, "highest_filled_state_shares": {"Si": 0.0, "O": 0.94, "Hf": 0.05, "V": 0.0, "Ge": 0.0}, "lowest_empty_state_shares": {"Si": 0.0, "O": 0.25, "Hf": 0.02, "V": 0.73, "Ge": 0.01}, "threshold_shift_V": -0.426, "largest_force_left_eV_per_angstrom": 0.088, "dopants": {"Ge": {"effective_coordination_number": 4.3, "oxygen_bond_angstrom": 1.787, "share_of_its_oxygens_on_Si": 0.25, "share_of_its_oxygens_on_Hf": 0.62}, "V": {"effective_coordination_number": 4.1, "oxygen_bond_angstrom": 1.742, "share_of_its_oxygens_on_Si": 0.21, "share_of_its_oxygens_on_Hf": 0.67}}, "Si_O_Si_bridges": 44, "oxygens_on_one_Si": 9, "O_O_bonds": 0}, "structure_from_the_learned_potentials": {"cell_angstrom": [10.5, 10.5, 30.0], "elements": "Si O O Si Si Si Si O O Si Si O Si O O O O O O Si O O Si O O O O Si O Si O Si O O O O O O Si O O O Si O Si O Si Si O Si O Si Si O O Si O O O O O O O Si O Si O O O O O O O O O Hf Hf Hf O O O Hf O Hf O Hf O Hf Hf Hf O O O Hf O O Hf Hf O O Hf Hf O O O Hf O O Hf O O Hf O O O O O Hf Hf O O Hf O O Hf O O Hf Hf O O O O O O O O O O O Hf O O O V O O O O O O O O O Ge O Ge O V V O V O O O O O O V O V", "tags": "000110000011010101110110011001011111011101001111100011011110010010101010121212222212222122112112112121211122111211212122112212222111211211211122111111111111111111111111111", "positions_angstrom": [[0.76, 0.581, 5.985], [4.452, 4.374, 8.151], [8.65, 3.185, 6.874], [2.954, 3.369, 12.275], [10.0, 4.581, 10.596], [4.683, 7.5, 6.685], [5.706, 1.906, 6.078], [0.191, 9.733, 6.692], [2.17, 0.05, 5.333], [8.631, 1.666, 6.285], [6.22, 7.375, 10.679], [4.619, 7.408, 10.402], [9.533, 9.768, 7.834], [5.398, 1.874, 13.873], [4.379, 6.017, 6.072], [0.387, 3.215, 11.005], [1.183, 1.844, 6.91], [1.654, 10.481, 10.726], [8.82, 4.117, 11.628], [6.358, 2.251, 12.645], [5.341, 3.475, 5.813], [5.702, 10.166, 9.411], [5.744, 5.258, 12.701], [3.704, 10.429, 7.588], [3.813, 7.754, 8.04], [6.547, 8.827, 11.377], [0.079, 6.082, 10.768], [9.352, 4.511, 7.478], [2.787, 3.875, 6.174], [2.627, 5.952, 13.022], [4.206, 8.718, 5.694], [4.254, 2.377, 14.979], [10.106, 10.016, 9.288], [4.211, 5.81, 12.685], [9.602, 0.017, 19.061], [6.959, 1.114, 17.699], [7.197, 1.58, 5.535], [10.422, 8.66, 11.445], [3.296, 4.208, 9.323], [6.315, 5.39, 14.194], [8.646, 0.603, 7.528], [3.675, 3.697, 10.814], [1.56, 3.396, 7.122], [2.054, 3.38, 8.667], [3.312, 7.235, 9.467], [1.91, 4.612, 12.436], [0.929, 7.437, 11.086], [3.038, 0.681, 11.044], [1.917, 7.957, 9.888], [7.62, 7.162, 7.833], [9.89, 1.242, 5.292], [4.726, 0.668, 8.618], [5.703, 10.164, 11.045], [2.628, 1.797, 12.132], [8.622, 8.436, 7.83], [0.089, 10.144, 10.796], [7.096, 7.0, 9.364], [3.746, 1.333, 9.725], [6.582, 6.231, 11.74], [9.582, 4.357, 9.074], [0.354, 4.46, 6.843], [3.537, 3.406, 13.811], [4.675, 0.869, 5.358], [4.265, 4.461, 6.527], [9.764, 0.816, 11.574], [3.661, 10.243, 5.962], [2.79, 5.719, 9.518], [8.454, 5.859, 7.249], [1.921, 7.21, 12.334], [5.608, 1.663, 7.695], [8.164, 9.475, 16.733], [6.298, 7.531, 6.946], [5.688, 8.986, 16.505], [6.69, 1.558, 24.706], [9.798, 5.533, 18.113], [5.252, 1.556, 23.18], [3.119, 5.305, 16.162], [0.007, 5.052, 23.176], [6.364, 10.305, 22.893], [9.135, 5.05, 24.644], [3.838, 6.812, 22.701], [0.002, 1.556, 23.177], [5.494, 2.916, 19.119], [5.249, 8.558, 23.186], [3.836, 10.31, 22.698], [7.837, 10.305, 24.278], [9.096, 3.296, 22.693], [1.259, 5.068, 18.876], [7.84, 6.804, 24.278], [7.84, 3.301, 24.276], [7.508, 5.681, 16.695], [9.0, 7.953, 18.74], [3.879, 8.562, 24.658], [0.876, 2.361, 16.701], [1.781, 4.136, 17.017], [9.09, 6.806, 22.693], [4.236, 10.045, 20.425], [8.456, 9.975, 20.748], [1.438, 8.557, 24.705], [0.012, 4.963, 20.856], [2.587, 6.806, 24.282], [9.195, 3.44, 20.392], [6.373, 3.304, 22.885], [10.206, 1.659, 21.089], [5.229, 5.035, 21.091], [1.132, 1.057, 19.812], [1.124, 3.304, 22.885], [6.696, 5.052, 24.706], [8.658, 2.233, 15.033], [9.766, 3.695, 16.156], [0.315, 2.976, 18.914], [2.589, 3.304, 24.279], [7.775, 1.785, 20.44], [10.311, 2.65, 13.648], [1.116, 6.806, 22.892], [5.084, 8.404, 21.114], [1.114, 10.307, 22.892], [9.525, 6.9, 20.493], [2.585, 10.307, 24.282], [9.131, 8.556, 24.648], [2.92, 4.509, 19.624], [6.335, 6.673, 20.591], [3.88, 1.557, 24.654], [3.845, 3.303, 22.696], [4.112, 3.332, 20.575], [6.365, 6.807, 22.894], [1.443, 5.054, 24.705], [0.001, 8.557, 23.178], [5.256, 5.054, 23.181], [4.662, 3.785, 15.94], [4.946, 6.227, 16.501], [2.966, 9.525, 16.696], [9.086, 10.307, 22.691], [10.148, 8.76, 21.108], [2.653, 1.875, 20.575], [6.691, 8.555, 24.708], [2.223, 9.733, 19.912], [4.052, 8.26, 18.69], [1.438, 1.56, 24.707], [8.005, 5.447, 20.53], [2.029, 8.268, 18.434], [4.284, 0.509, 18.531], [3.884, 5.055, 24.65], [9.13, 1.551, 24.651], [9.678, 2.526, 12.121], [7.937, 2.265, 13.076], [0.965, 7.0, 19.587], [5.133, 1.409, 21.018], [2.737, 1.911, 15.698], [4.16, 10.132, 11.602], [5.942, 3.735, 12.151], [9.983, 1.148, 16.008], [2.368, 6.469, 17.563], [7.25, 3.341, 15.881], [5.27, 7.651, 17.575], [0.491, 8.891, 17.236], [6.219, 4.802, 15.82], [2.393, 6.117, 14.597], [8.702, 4.553, 17.303], [3.427, 0.548, 17.047], [6.321, 1.081, 11.524], [6.656, 10.494, 16.444], [8.185, 3.552, 18.557], [7.739, 8.14, 20.926], [1.795, 1.046, 17.869], [6.371, 6.968, 18.681], [7.33, 0.584, 15.052], [6.456, 10.221, 19.812], [6.41, 1.489, 19.451], [4.864, 1.056, 16.027], [9.448, 9.256, 17.822]]}, "structure_after_r2SCAN": {"cell_angstrom": [10.5, 10.5, 30.0], "elements": "Si O O Si Si Si Si O O Si Si O Si O O O O O O Si O O Si O O O O Si O Si O Si O O O O O O Si O O O Si O Si O Si Si O Si O Si Si O O Si O O O O O O O Si O Si O O O O O O O O O Hf Hf Hf O O O Hf O Hf O Hf O Hf Hf Hf O O O Hf O O Hf Hf O O Hf Hf O O O Hf O O Hf O O Hf O O O O O Hf Hf O O Hf O O Hf O O Hf Hf O O O O O O O O O O O Hf O O O V O O O O O O O O O Ge O Ge O V V O V O O O O O O V O V", "tags": "000110000011010101110110011001011111011101001111100011011110010010101010121212222212222122112112112121211122111211212122112212222111211211211122111111111111111111111111111", "positions_angstrom": [[0.76, 0.581, 5.985], [4.452, 4.374, 8.151], [8.65, 3.185, 6.874], [3.198, 3.318, 12.383], [10.087, 4.583, 10.578], [4.683, 7.5, 6.685], [5.706, 1.906, 6.078], [0.191, 9.733, 6.692], [2.17, 0.05, 5.333], [8.631, 1.666, 6.285], [6.3, 7.314, 10.696], [4.703, 7.307, 10.411], [9.533, 9.768, 7.834], [5.75, 1.658, 13.88], [4.379, 6.017, 6.072], [0.546, 3.273, 10.974], [1.183, 1.844, 6.91], [1.778, 10.48, 10.686], [8.963, 4.067, 11.643], [6.663, 2.148, 12.657], [5.341, 3.475, 5.813], [5.723, 10.163, 9.39], [6.005, 5.16, 12.752], [3.704, 10.429, 7.588], [3.813, 7.754, 8.04], [6.622, 8.784, 11.343], [0.189, 6.068, 10.817], [9.352, 4.511, 7.478], [2.787, 3.875, 6.174], [2.873, 5.9, 13.149], [4.206, 8.718, 5.694], [4.709, 2.198, 15.038], [10.153, 9.944, 9.291], [4.459, 5.705, 12.787], [10.345, -0.268, 19.142], [7.631, 0.853, 17.758], [7.197, 1.58, 5.535], [10.6, 8.652, 11.517], [3.319, 4.175, 9.349], [6.691, 5.259, 14.206], [8.646, 0.603, 7.528], [3.765, 3.701, 10.846], [1.56, 3.396, 7.122], [2.054, 3.38, 8.667], [3.386, 7.19, 9.482], [2.145, 4.527, 12.661], [1.079, 7.391, 11.188], [3.143, 0.686, 11.068], [2.048, 7.942, 9.993], [7.62, 7.162, 7.833], [9.89, 1.242, 5.292], [4.726, 0.668, 8.618], [5.828, 10.154, 11.02], [2.758, 1.779, 12.181], [8.622, 8.436, 7.83], [0.224, 10.098, 10.771], [7.141, 6.954, 9.361], [3.803, 1.368, 9.737], [6.734, 6.183, 11.749], [9.582, 4.357, 9.074], [0.354, 4.46, 6.843], [3.893, 3.256, 13.888], [4.675, 0.869, 5.358], [4.265, 4.461, 6.527], [9.935, 0.814, 11.524], [3.661, 10.243, 5.962], [2.814, 5.691, 9.534], [8.454, 5.859, 7.249], [2.082, 7.099, 12.426], [5.608, 1.663, 7.695], [8.887, 9.256, 16.787], [6.298, 7.531, 6.946], [6.403, 8.72, 16.604], [7.488, 1.259, 24.796], [10.476, 5.304, 18.243], [6.05, 1.258, 23.27], [3.674, 5.122, 16.145], [0.805, 4.753, 23.266], [7.162, 10.007, 22.983], [9.933, 4.752, 24.734], [4.636, 6.513, 22.791], [0.8, 1.257, 23.267], [6.254, 2.63, 19.219], [6.047, 8.259, 23.276], [4.634, 10.011, 22.788], [8.635, 10.006, 24.368], [9.894, 2.998, 22.783], [1.989, 4.805, 18.945], [8.638, 6.505, 24.368], [8.638, 3.002, 24.366], [8.138, 5.426, 16.692], [9.699, 7.714, 18.84], [4.677, 8.263, 24.748], [1.46, 2.122, 16.836], [2.364, 3.932, 17.016], [9.888, 6.508, 22.784], [5.0, 9.746, 20.502], [9.227, 9.669, 20.851], [2.236, 8.258, 24.795], [0.774, 4.669, 20.94], [3.385, 6.508, 24.373], [9.952, 3.156, 20.462], [7.171, 3.006, 22.975], [10.988, 1.37, 21.175], [5.985, 4.739, 21.176], [1.912, 0.75, 19.916], [1.922, 3.005, 22.975], [7.494, 4.754, 24.796], [9.184, 2.042, 15.056], [10.309, 3.48, 16.252], [1.009, 2.712, 18.988], [3.387, 3.005, 24.369], [8.554, 1.477, 20.516], [10.631, 2.571, 13.594], [1.914, 6.507, 22.982], [5.862, 8.116, 21.202], [1.912, 10.008, 22.982], [10.278, 6.608, 20.582], [3.383, 10.009, 24.372], [9.929, 8.258, 24.738], [3.627, 4.162, 19.685], [7.086, 6.388, 20.678], [4.678, 1.258, 24.744], [4.643, 3.004, 22.787], [4.866, 3.051, 20.662], [7.163, 6.508, 22.984], [2.241, 4.755, 24.795], [0.799, 8.258, 23.268], [6.054, 4.755, 23.271], [5.181, 3.593, 15.95], [5.557, 5.986, 16.575], [3.685, 9.254, 16.812], [9.884, 10.008, 22.781], [10.912, 8.479, 21.182], [3.426, 1.568, 20.68], [7.489, 8.257, 24.798], [2.97, 9.437, 20.02], [4.784, 7.997, 18.797], [2.236, 1.261, 24.797], [8.764, 5.16, 20.621], [2.763, 8.008, 18.526], [4.973, 0.26, 18.62], [4.682, 4.756, 24.74], [9.928, 1.252, 24.741], [9.899, 2.501, 12.101], [8.236, 2.179, 13.113], [1.704, 6.725, 19.682], [5.919, 1.118, 21.101], [3.276, 1.654, 15.778], [4.298, 10.168, 11.611], [6.162, 3.627, 12.201], [10.58, 0.994, 16.012], [3.095, 6.198, 17.678], [7.735, 3.119, 15.824], [5.977, 7.373, 17.663], [1.203, 8.6, 17.322], [6.775, 4.61, 15.828], [2.792, 6.098, 14.738], [9.344, 4.372, 17.417], [4.104, 0.302, 17.14], [6.565, 1.021, 11.49], [7.371, 10.216, 16.512], [8.871, 3.303, 18.642], [8.499, 7.844, 21.039], [2.444, 0.777, 17.949], [7.08, 6.665, 18.759], [7.922, 0.346, 15.078], [7.196, 9.934, 19.864], [7.167, 1.207, 19.546], [5.448, 0.872, 16.108], [10.167, 8.991, 17.9]]}, "run_times": ["melt and quench of 2 cells with the learned potential PET-MAD, 64 runs (171 atoms): 2,425 to 5,981 s each on 4 vCPUs (AMD EPYC, Intel Xeon).", "r²SCAN relaxation, 128 runs (171 atoms): 120 to 1,253 s each on 16 vCPUs (AMD EPYC, Intel Xeon).", "HSE06 single point, 4 runs (171 atoms): 640 to 1,909 s each on 16 vCPUs (AMD EPYC, Intel Xeon)."]}